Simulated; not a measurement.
{"property": "formation energy and charge levels of a defect in a 2D semiconductor or insulator", "host": "monolayer HfS₂ (1T)", "formula": "HfS2", "defect": "Mo on a site of Hf beside O on a site of S", "symbol": "Mo_Hf–O_S", "series": ["Atoms on a site of Hf, beside O on a site of S, in monolayer HfS₂, with what is put in changing", "Monolayers with Mo on the site of a cation beside O on the site of an anion, with the host changing"], "method": "Plane-wave PAW DFT in our DFT code, on a free-standing monolayer that repeats only in its plane, with no symmetry and no vibrations. r²SCAN+rVV10 made 74 rough relaxations in a cell of 36 sites at one k-point, from different sites, remade bonds, random moves and net spins, and from the lowest neutral shapes among 120 relaxations in a learned potential. The search had no starts from the learned potential PET-MAD. In 3,051 other cases its starts gave a neutral form over 0.1 eV (4% of a typical gap) below the other first starts' in 1.0%, and such a form of another defect in 2.4%. That test covered only neutral states. r²SCAN+rVV10 relaxed the lowest few at each charge in the main cell of 108 sites at Γ, and HSE06, which has no dispersion here, relaxed the lowest few of those, and each charge's shape at the next. r²SCAN+rVV10 also tried HSE06's lowest. rev-vdW-DF2 relaxed only r²SCAN+rVV10's lowest, or failing that HSE06's. Each of these three functionals has its own lattice, which is held. Forces were brought under 0.025 eV/Å. The charges from −2 to +2 were tried. The screened hybrid is a single point on HSE06's structure. It is r²SCAN with a share of exact exchange that follows the sheet's calculated screening, from 10% at short range to 100% at long range. Spin–orbit coupling is only in the values that name it, which are single points with any moment along the normal. Each listed charge's lowest state in the main cell was tested by our DFT code's search for lower electronic states. A charged cell is corrected to a lone defect by our own form of the dielectric-slab correction (after Komsa and others, Phys. Rev. X 4, 031044), with r²SCAN+rVV10's static polarisabilities and the far atoms' potentials.", "lab_check_and_known_error": "This kind missed its lab check for levels, sites and ionisation energies, and passed it for the type of doping. The levels were measured by tunnelling in Mo and W dichalcogenides on substrates, while these sheets are free, and are themselves uncertain by 0.1 to 0.35 eV. With spin–orbit shifts added, HSE06's one-electron levels missed 21 measured depths by 0.30 eV on average (14% of the gap, against a mark of 10%), mostly by being shallower, and ordered 87% of clearly different pairs rightly. Its charge transition levels missed 12 by 0.29 eV (15%), the screened hybrid's by 0.27 (14%), and both ordered only 55% rightly. HSE06 had the measured type of doping in 24 of 26 cases, and the site, shape or spin in 10 of 14, some of them measured on thicker crystals, and two hosts' ionisation energies missed by 3% on average. Before doubtful measurements were set aside those were 25 of 29, 10 of 15 and, for three hosts, 6%. No formation energy was checked against a measurement. In r²SCAN+rVV10, and mostly in Mo and W dichalcogenides, a cell about twice as large moved formation energies and levels by 0.02 eV on average (under 1% of the mean energy or gap), though a shallow carrier's can move by 0.2. In that functional VASP repeated 49 formation energies to 0.02 eV on average (0.7% of their mean size), and 99 levels to under 0.01 eV (0.3% of the gap). In 59 cases from across this kind, a search with three times the starts found an HSE06 state that was over 0.1 eV lower (4% of a typical gap) at 10 of 195 charges, by up to 0.85 eV, though at none in a Mo or W dichalcogenide.", "definitions": "A defect counts as named while its guests stay near their sites and no other atom leaves its own by most of a bond. Other defects of the same atoms, such as swaps, weren't searched in full. Charge transition levels are thermodynamic, between the lowest shapes and spins found at each charge, and include the weakly screened energy of charging a sheet in vacuum. Of the band gaps, only the screened hybrid's and G₀W₀'s have that energy too, so a level just beyond another method's edge (a negative depth) can be inside a free sheet's gap. The screened hybrid's depths can be a few tenths of an eV too large, as its gap is mostly wider than G₀W₀'s and lacks spin–orbit coupling. A substrate or a dielectric would narrow the gap, and make donors and acceptors shallower. A carrier spreads over the cell if its mean weight on the outer half of the atoms is over 60% of that on all. A charge that is only such a carrier isn't counted, and a method that doesn't hold a charge has no value for its levels. A defect that is positive at mid-gap acts as a donor, and one that is negative as an acceptor, while a neutral one may still be a deep trap. There two charges are given where a level lies within 0.1 eV, and a neutral defect's spread carrier counts as given up. The screening length is 2π times the in-plane polarisability. One-electron levels are Kohn–Sham eigenvalues above that method's valence band, aligned by the far atoms with no charge correction. They're among the ten bands on either side of the last filled one, less those that spread over the cell. Without spin or spin–orbit coupling each holds two electrons. HSE06's solid reservoirs have r²SCAN+rVV10's cells, which are scaled to its own minimum unless they hold layers, chains or molecules. In a limit that is rich in one of the host's elements, the monolayer sets the other's, and no further compound is considered. A method in which the monolayer is unstable against its elements has no such limits. Heights count from the bent sheet, and nearest atoms are in Å from the defect's middle, with z along the normal. Moments are Hirshfeld's. A small v is a vacancy.", "notes": ["At the charge -2, HSE06 didn't hold a further electron at the defect.", "In the screened hybrid the charge +2 is stable over less than 0.15 eV, which is within the method's error."], "host_values": {"lattice_constants_Å": {"HSE06": [3.649], "r²SCAN+rVV10": [3.633], "rev-vdW-DF2": [3.629]}, "bonds_in_HSE06_Å": {"Hf–S": [2.55]}, "band_gap_eV": {"HSE06": 2.18, "screened hybrid": 3.05, "r²SCAN+rVV10": 1.63, "rev-vdW-DF2": 1.22, "r²SCAN+rVV10 with spin–orbit coupling": 1.56, "G₀W₀ from r²SCAN, on HSE06's structure": 3.04}, "valence_band_from_the_vacuum_eV": {"HSE06": -7.06, "screened hybrid": -7.5, "r²SCAN+rVV10": -6.71, "rev-vdW-DF2": -6.52, "r²SCAN+rVV10 with spin–orbit coupling": -6.64}, "static_screening_length_in_r²SCAN+rVV10_Å": 101.8, "carriers_trapped_by_the_perfect_sheet": {"about": "In the same cells and methods, the sheet with no defect was searched for a pair of holes or of electrons that traps itself, from joined atoms and broken bonds, and in HSE06 for a single carrier, from a few distortions. A positive depth means that they are lower trapped than in the band, and a negative one that the state is metastable. No barrier to trapping was calculated, and none of this was checked against a measurement.", "states": [{"carriers": "two holes", "structure_in_HSE06": "Of the host's atoms, these have drawn together: S–S from 3.65 to 2.09 Å. Of the host's atoms, these have drawn apart: Hf–S from 2.55 to 3.66 Å (×2). The sheet bends by 0.2 Å across the cell.", "transition": "(+2/0)", "above_the_valence_band_eV": {"HSE06": -0.27, "screened hybrid": 0.06, "r²SCAN+rVV10": -0.7}}]}, "formation_energy_eV_per_formula_unit": {"HSE06": -5.32, "r²SCAN+rVV10": -5.21, "rev-vdW-DF2": -4.72}}, "formation_energy_when_neutral_eV": {"from bcc Mo, O₂ gas, hcp Hf and α-S": {"HSE06": 1.98, "r²SCAN+rVV10": 1.83, "rev-vdW-DF2": 1.7}, "on the two limits": "They are lower bounds, since a guest's own compounds with the host's elements may form first, which can raise them by several eV.", "Hf-rich, with Mo from bcc Mo and O from O₂ gas": {"HSE06": -0.68, "r²SCAN+rVV10": -0.77, "rev-vdW-DF2": -0.66}, "S-rich, with Mo from bcc Mo and O from O₂ gas": {"HSE06": -3.34, "r²SCAN+rVV10": -3.37, "rev-vdW-DF2": -3.02}}, "energy_to_part_it_into_its_two_neutral_defects_eV": {"HSE06": -0.3, "r²SCAN+rVV10": -0.31, "rev-vdW-DF2": -0.33}, "charge_with_the_Fermi_level_at_mid_gap": {"HSE06": "0 or -1", "screened hybrid": "-1", "r²SCAN+rVV10": "0 or -1", "rev-vdW-DF2": "0 or -1"}, "charges_stable_within_the_gap": {"HSE06": [1, 0, -1], "screened hybrid": [2, 1, 0, -1]}, "charge_transition_levels": [{"transition": "(+2/+1)", "from_the_vacuum_eV": {"HSE06": -7.26, "screened hybrid": -7.25, "r²SCAN+rVV10": -7.01, "rev-vdW-DF2": -6.78, "r²SCAN+rVV10 with spin–orbit coupling": -7.0}, "above_the_valence_band_eV": {"HSE06": -0.2, "screened hybrid": 0.24, "r²SCAN+rVV10": -0.3, "rev-vdW-DF2": -0.26, "r²SCAN+rVV10 with spin–orbit coupling": -0.36}, "below_the_conduction_band_eV": {"HSE06": 2.38, "screened hybrid": 2.81, "r²SCAN+rVV10": 1.92, "rev-vdW-DF2": 1.49, "r²SCAN+rVV10 with spin–orbit coupling": 1.93}, "notes_on_the_results": {"caution": ["In HSE06 and the screened hybrid the perfect sheet's own level for trapped holes is deeper than this one or within 0.2 eV of it, so in this step the defect holds them little better, if at all."]}}, {"transition": "(+1/0)", "from_the_vacuum_eV": {"HSE06": -6.49, "screened hybrid": -6.51, "r²SCAN+rVV10": -6.38, "rev-vdW-DF2": -6.14, "r²SCAN+rVV10 with spin–orbit coupling": -6.37}, "above_the_valence_band_eV": {"HSE06": 0.56, "screened hybrid": 0.99, "r²SCAN+rVV10": 0.33, "rev-vdW-DF2": 0.38, "r²SCAN+rVV10 with spin–orbit coupling": 0.27}, "below_the_conduction_band_eV": {"HSE06": 1.62, "screened hybrid": 2.07, "r²SCAN+rVV10": 1.29, "rev-vdW-DF2": 0.85, "r²SCAN+rVV10 with spin–orbit coupling": 1.29}}, {"transition": "(0/-1)", "from_the_vacuum_eV": {"HSE06": -6.04, "screened hybrid": -6.11, "r²SCAN+rVV10": -5.95, "rev-vdW-DF2": -5.81, "r²SCAN+rVV10 with spin–orbit coupling": -5.95}, "above_the_valence_band_eV": {"HSE06": 1.02, "screened hybrid": 1.39, "r²SCAN+rVV10": 0.76, "rev-vdW-DF2": 0.71, "r²SCAN+rVV10 with spin–orbit coupling": 0.69}, "below_the_conduction_band_eV": {"HSE06": 1.17, "screened hybrid": 1.67, "r²SCAN+rVV10": 0.87, "rev-vdW-DF2": 0.52, "r²SCAN+rVV10 with spin–orbit coupling": 0.87}}], "agreement_of_the_methods": "HSE06, r²SCAN+rVV10 and rev-vdW-DF2 agree on the sign of the formation energy from the elements, and span 0.28 eV, or 14% of the largest. HSE06, screened hybrid, r²SCAN+rVV10 and rev-vdW-DF2 agree on its charge at mid-gap, though a level lies close to there. From the vacuum, the 4 functionals' (+2/+1) levels span 0.48 eV, or 22% of HSE06's gap. From the vacuum, the 4 functionals' (+1/0) levels span 0.37 eV, or 17% of HSE06's gap. From the vacuum, the 4 functionals' (0/-1) levels span 0.30 eV, or 14% of HSE06's gap.", "states": [{"charge": 2, "method": "HSE06", "net_spin_μB": 0, "structure": "One Mo lies 0.49 Å along the normal and 0.35 Å sideways from a site of Hf, with 5 S at 2.16, 2.30 (×2) and 2.40 (×2) Å and 4 Hf at 3.55 (×2) and 3.74 (×2) Å. One O lies 0.44 Å inwards and 0.40 Å sideways from a site of S, with 2 Hf at 1.95 Å. Around a taken site of Hf, S–S has closed from 3.65 to 3.08 Å. The two sites are 2.54 Å apart. Of the host's atoms, these have drawn together: Hf–Hf from 3.65 to 3.29 Å. The Mo and the O are 3.25 Å apart.", "Bader_charges_e": ["Mo +1.72", "O -1.25"], "one_electron_levels_in_the_gap_eV": {"HSE06": ["1.02: empty, 52% on Mo, 39% on S, 9% on Hf", "1.44: empty, 47% on S, 40% on Mo, 13% on Hf", "1.49: empty, 48% on S, 41% on Mo, 11% on Hf"], "r²SCAN+rVV10 with spin–orbit coupling": ["0.43 (×2): empty", "0.77 (×2): empty", "0.85 (×2): empty"]}, "charge_correction_eV": 1.88, "nearest_atoms": ["Mo 0.00 -1.43 -0.50", "O 0.00 1.43 1.04", "Hf 1.64 2.14 0.27", "Hf -1.64 2.14 0.26", "S 0.00 -3.23 -1.70", "S 1.54 -2.05 1.24", "S -1.54 -2.05 1.24", "S -1.65 -0.07 -1.35", "S 1.65 -0.07 -1.34", "S 0.00 3.16 -1.41", "S -1.79 4.28 1.50", "S 1.79 4.28 1.50", "Hf 1.95 -4.35 0.06", "Hf -1.94 -4.35 0.06", "S 3.57 0.97 1.48", "S -3.57 0.97 1.47", "Hf 3.69 -1.09 0.04", "Hf -3.68 -1.09 0.04"]}, {"charge": 1, "method": "HSE06", "net_spin_μB": 1, "structure": "One Mo lies 0.42 Å along the normal and 0.43 Å sideways from a site of Hf, with 5 S at 2.16 and 2.40 (×4) Å and 4 Hf at 3.48 (×2) and 3.67 (×2) Å. One O lies 0.46 Å inwards and 0.40 Å sideways from a site of S, with 2 Hf at 1.95 Å. Around a taken site of Hf, S–S has closed from 3.65 to 3.18 Å. The two sites are 2.55 Å apart. Of the host's atoms, these have drawn together: Hf–Hf from 3.65 to 3.28 Å. The Mo and the O are 3.27 Å apart.", "largest_moments_μB": ["Mo 0.84"], "Bader_charges_e": ["Mo +1.63", "O -1.25"], "one_electron_levels_in_the_gap_eV": {"HSE06": ["1.58: up, empty, 45% on S, 40% on Mo, 15% on Hf", "1.64: up, empty, 46% on S, 39% on Mo, 15% on Hf", "1.88: down, empty, 41% on S, 38% on Mo, 21% on Hf", "1.91: down, empty, 43% on S, 35% on Mo, 22% on Hf", "2.04: down, empty, 38% on S, 32% on Mo, 31% on Hf"], "r²SCAN+rVV10 with spin–orbit coupling": ["0.10: filled", "0.86: empty", "0.92: empty", "1.17: empty", "1.21: empty", "1.38: empty"]}, "charge_correction_eV": 0.47, "nearest_atoms": ["Mo 0.00 -1.47 -0.45", "O 0.00 1.47 0.98", "Hf -1.64 2.13 0.16", "Hf 1.64 2.13 0.17", "S 0.00 -3.25 -1.68", "S -1.59 -2.03 1.25", "S 1.59 -2.03 1.25", "S 1.67 -0.02 -1.37", "S -1.67 -0.02 -1.38", "S 0.00 3.24 -1.46", "S 1.80 4.29 1.46", "S -1.80 4.29 1.46", "Hf 1.94 -4.31 0.08", "Hf -1.94 -4.31 0.08", "S 3.58 1.03 1.45", "S -3.58 1.03 1.44", "Hf 3.62 -1.02 -0.03", "Hf -3.62 -1.02 -0.04"]}, {"charge": 0, "method": "HSE06", "net_spin_μB": 2, "structure": "One Mo lies 0.09 Å sideways from a site of Hf, with 1 O at 2.06 Å, 5 S at 2.46 (×2), 2.47 and 2.54 (×2) Å and 6 Hf at 3.43 (×2), 3.60 (×2) and 3.68 (×2) Å. One O lies 0.81 Å inwards from a site of S, with 1 Mo at 2.06 Å and 2 Hf at 2.10 Å. The two sites are 2.54 Å apart. The Mo and the O are 2.06 Å apart.", "largest_moments_μB": ["Mo 1.62", "S 0.05", "S 0.05"], "Bader_charges_e": ["Mo +1.74", "O -1.29"], "one_electron_levels_in_the_gap_eV": {"HSE06": ["1.55: up, empty, 56% on Mo, 26% on S, 10% on Hf, 8% on O"], "r²SCAN+rVV10 with spin–orbit coupling": ["0.06: filled", "0.13: filled", "0.72: empty", "1.44: empty", "1.52: empty"]}, "nearest_atoms": ["Mo 0.00 -0.99 -0.05", "O 0.00 0.99 0.52", "Hf -1.72 1.97 -0.16", "Hf 1.72 1.98 -0.16", "S 1.71 -2.04 1.36", "S -1.72 -2.04 1.36", "S 0.00 -3.03 -1.44", "S 1.82 -0.11 -1.59", "S -1.83 -0.12 -1.59", "S 0.00 3.18 -1.62", "S -1.79 4.08 1.31", "S 1.78 4.08 1.32", "S -3.55 1.03 1.34", "S 3.54 1.03 1.34", "Hf 3.60 -1.07 -0.09", "Hf -3.60 -1.07 -0.08", "Hf -1.81 -4.20 -0.03", "Hf 1.81 -4.20 -0.04"]}, {"charge": -1, "method": "HSE06", "net_spin_μB": 3, "structure": "One Mo lies 0.11 Å along the normal from a site of Hf, with 1 O at 2.29 Å, 5 S at 2.49 and 2.52 (×4) Å and 6 Hf at 3.46 (×2), 3.56 (×2) and 3.59 (×2) Å. One O lies 0.72 Å inwards and 0.07 Å sideways from a site of S, with 2 Hf at 2.02 Å and 1 Mo at 2.29 Å. The two sites are 2.55 Å apart. The Mo and the O are 2.28 Å apart.", "largest_moments_μB": ["Mo 2.36", "S 0.07", "S 0.07", "S 0.07", "S 0.07", "S 0.07"], "Bader_charges_e": ["Mo +1.49", "O -1.30"], "one_electron_levels_in_the_gap_eV": {"HSE06": ["0.24 (×2): up, filled, 49% on Mo, 40% on S, 8% on Hf", "0.28: up, filled, 47% on Mo, 42% on S, 9% on Hf"], "r²SCAN+rVV10 with spin–orbit coupling": ["0.32: filled", "0.38: filled", "0.41: filled"]}, "charge_correction_eV": 0.47, "nearest_atoms": ["Mo 0.00 -1.07 -0.20", "O 0.00 1.07 0.60", "Hf 1.67 1.95 -0.12", "Hf -1.68 1.95 -0.11", "S 1.75 -2.07 1.34", "S -1.75 -2.07 1.34", "S 0.00 -3.19 -1.51", "S -1.84 -0.08 -1.62", "S 1.83 -0.08 -1.62", "S 0.00 3.19 -1.61", "Hf -3.56 -1.09 -0.10", "Hf 3.56 -1.09 -0.11", "S -1.79 4.09 1.34", "S 1.79 4.09 1.34", "S -3.56 1.01 1.33", "S 3.56 1.01 1.33", "Hf 1.79 -4.18 -0.03", "Hf -1.79 -4.18 -0.03"]}], "lowest_neutral_shapes_of_the_search": [{"method": "r²SCAN+rVV10, roughly, in the small cell", "above_the_lowest_eV": 0.0, "net_spin_μB": 2, "structure": "One Mo lies 0.05 Å sideways from a site of Hf, with 1 O at 2.16 Å, 5 S at 2.45 (×2), 2.50 and 2.52 (×2) Å and 6 Hf at 3.45 (×2), 3.59, 3.61 and 3.65 (×2) Å. One O lies 0.76 Å inwards from a site of S, with 2 Hf at 2.07 Å and 1 Mo at 2.16 Å. The two sites are 2.55 Å apart. The Mo and the O are 2.16 Å apart."}, {"method": "r²SCAN+rVV10, roughly, in the small cell", "above_the_lowest_eV": 0.8, "net_spin_μB": 0, "structure": "One Mo lies 0.09 Å along the normal and 0.18 Å sideways from a site of Hf, with 1 O at 1.90 Å, 5 S at 2.45, 2.49, 2.54 (×2) and 2.57 Å and 6 Hf at 3.41, 3.43, 3.48, 3.55 and 3.75 (×2) Å. One O lies 0.75 Å inwards and 0.11 Å sideways from a site of S, with 1 Mo at 1.90 Å and 2 Hf at 2.20 and 2.26 Å. The two sites are 2.55 Å apart. The Mo and the O are 1.89 Å apart."}], "run_times": ["r²SCAN+rVV10 single point in our DFT code (36 atoms): 14 s on 4 vCPUs (AMD EPYC).", "r²SCAN+rVV10 rough relaxations of the search, up to eight in turn, in our DFT code, 22 runs (36 atoms): 74 to 1,800 s each on 4 vCPUs (AMD EPYC 9755).", "relaxations with a learned potential, and not DFT (36 atoms): 11 s on one shared H100.", "r²SCAN+rVV10 single point in our DFT code, 6 runs (108 atoms): 45 to 264 s each on 16 vCPUs (AMD EPYC, AMD EPYC 9755).", "r²SCAN+rVV10 relaxation in our DFT code, 7 runs (108 atoms): 264 to 591 s each on 16 vCPUs (AMD EPYC 9755).", "HSE06 single point in our DFT code (108 atoms): 14 s on one H200.", "HSE06 relaxation in our DFT code, 11 runs (108 atoms): 17 to 50 s each on one H100.", "HSE06 search for a lower electronic state in our DFT code, 4 runs (108 atoms): 49 to 94 s each on one H100.", "r²SCAN+rVV10 search for a lower electronic state in our DFT code, 4 runs (108 atoms): 587 to 1,214 s each on 16 vCPUs (AMD EPYC 9755).", "screened hybrid single point in our DFT code (108 atoms): 819 s on 16 vCPUs (AMD EPYC).", "screened hybrid single point with a search for a lower electronic state in our DFT code, 4 runs (108 atoms): 73 to 221 s each on one H100.", "rev-vdW-DF2 single point in our DFT code (108 atoms): 36 s on 16 vCPUs (AMD EPYC).", "rev-vdW-DF2 relaxation with a search for a lower electronic state in our DFT code, 4 runs (108 atoms): 231 to 804 s each on 16 vCPUs (AMD EPYC 9755).", "r²SCAN+rVV10 spin–orbit single point in our DFT code (108 atoms): 107 s on 32 vCPUs (AMD EPYC).", "r²SCAN+rVV10 spin–orbit single point with a search for a lower electronic state in our DFT code, 4 runs (108 atoms): 25 to 63 s each on one H100."]}